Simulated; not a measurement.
{"formula": "RbIn(SeO4)2", "space_group": "R-3", "property": "phonon spectrum", "method": {"name": "harmonic phonons by finite displacements in r²SCAN", "program": "The DFT code for the forces and phonopy 4.13 for the interpolation, with our own scripts for the force constants and sums", "known_error": "In our tests of r²SCAN on insulators without moments, the highest optical frequency at Γ, without any longitudinal shift, was typically 1.3% from the measured one (91 crystals) and the entropy at 298 K 1.2% (62), with nine in ten within about 6 and 4%, but one soft polar mode was 30% too low."}, "notes": ["The force constants are from frozen waves at 4 distinct wavevectors, on a superlattice that is at least 10 Å across.", "The LO–TO splitting is from Born charges and ε∞ found by perturbation theory with r²SCAN.", "The sums over the modes are given whether or not the crystal survives to each temperature, and leave out anharmonicity and thermal expansion.", "An instability between the calculated wavevectors could be missed, as could a weak one to a uniform strain.", "The Debye temperature is that of a Debye spectrum with the same mean frequency, and can lie far from the usual one, which rests on the sound waves.", "The dispersion's lines are in the reciprocal axes of the conventional cell, and run from Γ up to the wave that doubles the primitive cell. A point with * is interpolated, which is least sure for the lowest branches, and can make a real mode imaginary. At ζ = 0 the longitudinal modes have their shift for that direction.", "Wavevectors q are in the reciprocal axes of the conventional cell.", "The remaining notes are on the crystal's structure and ground state.", "The gap in r²SCAN is typically 20 to 30% too narrow, by our tests."], "values": {"has_imaginary_modes": false, "highest_frequency_cm-1": 968, "optical_frequencies_at_gamma_cm-1": [61, 62, 62, 97, 97, 101, 101, 138, 160, 160, 164, 192, 192, 298, 306, 329, 329, 339, 339, 397, 410, 446, 446, 456, 456, 812, 812, 835, 835, 851, 871, 925, 968], "frequencies_at_zone_boundary_cm-1": {"q = (0, 1/2, 1)": [27, 54, 64, 72, 80, 86, 101, 107, 115, 117, 140, 150, 160, 165, 197, 201, 254, 304, 334, 336, 339, 351, 388, 395, 453, 464, 466, 478, 815, 841, 842, 851, 856, 912, 937, 938], "q = (0, 0, 3/2)": [29, 32, 32, 53, 53, 69, 99, 99, 102, 102, 140, 154, 154, 177, 194, 194, 298, 306, 332, 332, 337, 337, 410, 431, 446, 446, 456, 456, 812, 812, 835, 835, 867, 871, 967, 968], "q = (1/2, 0, 1/2)": [45, 62, 66, 67, 77, 92, 94, 111, 112, 123, 138, 148, 155, 164, 196, 206, 254, 305, 334, 335, 336, 351, 391, 394, 452, 462, 465, 483, 815, 841, 846, 850, 856, 917, 933, 937]}, "dispersion_cm-1": {"(ζ, 0, 0)": {"ζ = 0": [0, 0, 0, 61, 62, 67, 97, 101, 101, 105, 138, 160, 160, 164, 192, 219, 298, 306, 329, 339, 339, 340, 397, 410, 446, 446, 456, 484, 812, 812, 835, 851, 871, 907, 925, 968], "ζ = 3/4*": [28, 40, 48, 71, 75, 76, 94, 108, 111, 122, 133, 141, 160, 177, 195, 197, 283, 298, 333, 335, 339, 346, 392, 402, 453, 454, 462, 481, 812, 833, 840, 851, 855, 894, 944, 955], "ζ = 3/2": [27, 54, 64, 72, 80, 86, 101, 107, 115, 117, 140, 150, 160, 165, 197, 201, 254, 304, 334, 336, 339, 351, 388, 395, 453, 464, 466, 478, 815, 841, 842, 851, 856, 912, 937, 938]}, "(ζ, ζ, 0)": {"ζ = 0": [0, 0, 0, 61, 62, 67, 97, 101, 101, 105, 138, 160, 160, 164, 192, 219, 298, 306, 329, 339, 339, 340, 397, 410, 446, 446, 456, 484, 812, 812, 835, 851, 871, 907, 925, 968], "ζ = 1/3*": [41, 59, 70, 75, 87, 89, 93, 99, 119, 132, 134, 137, 167, 171, 175, 202, 281, 281, 334, 337, 338, 347, 392, 392, 450, 465, 473, 475, 830, 831, 846, 852, 852, 918, 933, 933], "ζ = 1/2": [27, 54, 64, 72, 80, 86, 101, 107, 115, 117, 140, 150, 160, 165, 197, 201, 254, 304, 334, 336, 339, 351, 388, 395, 453, 464, 466, 478, 815, 841, 842, 851, 856, 912, 937, 938]}, "(0, 0, ζ)": {"ζ = 0": [0, 0, 0, 62, 62, 79, 97, 97, 101, 101, 138, 160, 160, 177, 192, 192, 298, 306, 329, 329, 339, 339, 410, 431, 446, 446, 456, 456, 812, 812, 835, 835, 867, 871, 968, 968], "ζ = 3/4*": [19, 21, 21, 59, 59, 75, 98, 98, 102, 102, 139, 157, 157, 177, 193, 193, 298, 306, 330, 330, 338, 338, 410, 431, 446, 446, 456, 456, 812, 812, 835, 835, 867, 871, 968, 968], "ζ = 3/2": [29, 32, 32, 53, 53, 69, 99, 99, 102, 102, 140, 154, 154, 177, 194, 194, 298, 306, 332, 332, 337, 337, 410, 431, 446, 446, 456, 456, 812, 812, 835, 835, 867, 871, 967, 968]}}, "density_of_states": {"bin_width_cm-1": 50, "percent_of_modes": [5, 15, 14, 10, 2, 5, 12, 5, 2, 11, 0, 0, 0, 0, 0, 0, 9, 5, 7, 1]}, "mean_frequency_cm-1": 371, "mean_frequency_by_element_cm-1": {"Rb": 65, "In": 163, "Se": 338, "O": 444}, "debye_temperature_of_the_mean_frequency_K": 712, "widest_gap_cm-1": 327, "branch_groups": [{"branches": 16, "range_cm-1": [0, 219], "kinetic_energy_percent": {"O": 45, "Se": 20, "Rb": 19, "In": 15}}, {"branches": 2, "range_cm-1": [254, 306], "kinetic_energy_percent": {"O": 67, "Se": 17, "In": 16}}, {"branches": 4, "range_cm-1": [329, 351], "kinetic_energy_percent": {"O": 92}}, {"branches": 2, "range_cm-1": [387, 431], "kinetic_energy_percent": {"O": 87, "Se": 12}}, {"branches": 4, "range_cm-1": [446, 484], "kinetic_energy_percent": {"O": 79, "Se": 18}}, {"branches": 6, "range_cm-1": [811, 918], "kinetic_energy_percent": {"O": 87, "Se": 13}}, {"branches": 2, "range_cm-1": [925, 968], "kinetic_energy_percent": {"O": 80, "Se": 20}}], "zero_point_energy_meV_per_atom": 69.1, "vibrational_free_energy_meV_per_atom": {"50 K": 68, "100 K": 65, "200 K": 52, "298 K": 30, "600 K": -70, "1000 K": -257}, "vibrational_entropy_J_per_K_mol_atoms": {"50 K": 3.3, "100 K": 8.6, "200 K": 17.4, "298 K": 24.2, "600 K": 38.7, "1000 K": 50.7}, "isochoric_heat_capacity_J_per_K_mol_atoms": {"50 K": 5.4, "100 K": 10.0, "200 K": 15.4, "298 K": 18.6, "600 K": 22.6, "1000 K": 24.0}, "isochoric_specific_heat_at_298_K_J_per_g_K": 0.458, "mean_on_site_force_constant_N_per_m": {"Rb": 24, "In": 261, "Se": 947, "O": 268}, "rms_displacement_along_one_axis_at_298_K_Å": {"Rb": 0.169, "In": 0.106, "Se": 0.103, "O": 0.136}, "rms_displacement_along_one_axis_at_0_K_Å": {"Rb": 0.058, "In": 0.038, "Se": 0.039, "O": 0.067}, "rms_displacement_by_axis_at_298_K_Å": {"Rb": {"c": 0.205, "perpendicular to c": 0.147}, "In": {"c": 0.125, "perpendicular to c": 0.095}, "Se": {"c": 0.117, "perpendicular to c": 0.096}, "O": {"c": 0.154, "perpendicular to c": 0.126}}}, "structure": {"cell": {"a": 5.094, "c": 25.659}, "sites": [["Rb", "3a", 0, 0, 0], ["In", "3b", 0, 0, 0.5], ["Se", "6c", 0, 0, 0.2382], ["O", "6c", 0, 0, 0.3012], ["O", "18f", 0.012, 0.3127, 0.2167]], "relaxed_in": "r²SCAN", "starting_structure": "a calculated one, made by putting other elements into a structure from the Materials Project or the Crystallography Open Database and relaxing it with the learned potential PET-OMat"}, "ground_state": {"method": "r²SCAN", "program": "dft", "energy_above_hull_meV_per_atom": 0, "magnetic_order": "none"}, "notes_on_the_results": {"notes": ["The optical frequencies at Γ are without the shift of the longitudinal modes, which takes none above the highest.", "The zone's boundary is listed only where a wave doubles the cell. The softest mode there has 54% of its kinetic energy on Rb, 21% on O, 14% on Se and 12% on In. Rb moves furthest."]}, "run_times": {"this_property": ["r²SCAN single point, 15 runs (12 atoms, 128 k-points): 22 to 48 s each on 4 vCPUs (Intel Xeon), summing to 11 min.", "r²SCAN single point, 45 runs (24 atoms, 64 k-points): 9 to 33 s each on 16 vCPUs, summing to 14 min.", "r²SCAN DFPT permittivity and Born charges with their ground state (12 atoms, 49 k-points, further k-points of its own for the field's response): 9 s on 16 vCPUs (AMD EPYC).", "phonopy, phonon spectrum and thermal properties from given force constants (12 atoms): 7 s on 4 vCPUs (AMD EPYC).", "phonopy, phonon density of states from given force constants (12 atoms): 4 s on 4 vCPUs (AMD EPYC).", "phonopy, phonon dispersion from given force constants (12 atoms): 2 s on 4 vCPUs (AMD EPYC).", "Together these used 4.5 vCPU-hours."]}}